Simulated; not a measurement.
{"formula": "Ag14SnGe", "space_group": "Amm2", "property": "electric field gradients and quadrupole couplings", "method": {"name": "r²SCAN", "program": "dft", "known_error": "In our tests on 74 crystals, 83 quadrupole couplings of various elements lay typically 10% from the measured ones, and within 25% four times in five, though small ones can be far off."}, "notes": ["Spin–orbit coupling is left out, which can move the gradients at and beside Sn. In our tests it moved some heavy elements' by next to nothing, and Bi's in Bi₂Se₃ by over half.", "The remaining notes are on the crystal's structure and ground state.", "r²SCAN puts grey tin, the reference for Sn, about 0.1 eV per atom too far below white tin, the metal (against the real difference in Mehl et al., arXiv:2010.07168). So a metal's formation energy can be about 0.1 eV too high for each Sn atom, as our fit to measured intermetallics also finds, with a wide scatter. That changes its energy above the hull only where elemental Sn is a competing phase."], "caution": "Some of these results are doubtful; see the notes after them.", "structure": {"cell": {"a": 9.523, "b": 5.884, "c": 10.137}, "sites": [["Ag", "2a", 0, 0, 0], ["Ag", "2a", 0, 0, 0.5004], ["Ag", "4c", 0.2456, 0, 0.1662], ["Ag", "4c", 0.2495, 0, 0.6674], ["Ag", "4d", 0, 0.2491, 0.7494], ["Ag", "4e", 0.5, 0.2485, 0.0798], ["Ag", "8f", 0.2454, 0.2481, 0.9181], ["Sn", "2b", 0.5, 0, 0.3309], ["Ge", "2b", 0.5, 0, 0.8289]], "relaxed_in": "r²SCAN", "starting_structure": "a calculated one from the Alexandria database"}, "values": {"sites": null}, "ground_state": {"method": "r²SCAN", "program": "dft", "energy_above_hull_meV_per_atom": 51, "magnetic_order": "none"}, "notes_on_the_results": {"notes": ["The gradients are for atoms at rest. Vzz is the tensor's principal value of largest size, in 10²¹ V/m², and η its asymmetry. C_Q is the size of eQVzz/h, for ⁷³Ge, which has spin 9/2 and Q = −196 mb (Stone, IAEA, INDC(NDS)-0833, 2021). A site's number counts its element's sites in the structure's order. None is given as a value, since a gradient at Ge didn't settle.", "The gradient at Ge didn't settle, since its Vzz of about +1.85 changes by 0.54 on a coarser mesh of k-points.", "Vzz at other sites: Ag1 −1.39, Ag2 −0.86 (with η = 0.86, so of unsure sign), Ag3 −0.65 (with η = 0.84, so of unsure sign), Ag4 +0.53, Ag5 +0.47, Ag6 +1.42, Ag7 −0.71 (with η = 0.88, so of unsure sign), Sn +4.18.", "At another element's site that isn't called unsure, a coarser mesh of k-points may change the gradient by up to a quarter, or by 0.04 × 10²¹ V/m² where it is small."]}, "run_times": {"this_property": ["r²SCAN single point with electric field gradients, 2 runs (16 atoms): 50 s (336 k-points) and 76 s (640 k-points) on 16 vCPUs (Intel Xeon)."]}}